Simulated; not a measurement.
{"subject": "A step of wet etching: the Ge–Ge bond of Ge(OH)F₂–GeH₃, attacked in water by OH⁻, with 3 further water molecules", "context": "The cluster is a free molecule that stands for one site of germanium, with no lattice to hold it. The etchant is met in TMAH, KOH and ammonia baths. Clusters and etchants are crossed systematically, so this needn't be a workable etch, and one step's rate isn't a film's etch rate.", "cluster_smiles": "[OH][Ge:1]([F])([F])[GeH3:2]", "etchant_smiles": "[OH-:3]", "numbered_atoms": "1 is the centre, 2 leaves it, and 3 or an atom like it attacks. Protons on N, O, S and halogens are free to move, so the names are of the starting forms.", "total_charge": -1, "method": {"search": "A learned potential (OrbMol-v2), with a correction for the solvent that we fitted to DFT, searched at random for the complexes, intermediates and saddles, with protons passing directly or by way of the other molecules. It kept only paths on which the named etchant breaks the named bond, though a water may bind the centre too, and which leave the cluster's other bonds whole. So an attack by another of the molecules, on another bond or on a capping group may be faster. Most of that search ran on a quicker network that we taught to copy the potential, which then refined the lowest. All structures are closed shells, so no path by way of radicals, or of the solid's own electrons and holes, was searched.", "structures_and_vibrations": "B3LYP-D4 in PySCF, in a C-PCM continuum of water with SMD's radii (but at least 2 Å for metals), then converged the lowest candidates, followed each saddle downhill to both its ends by relaxations in short steps, and gave the vibrations, by differences of its forces. Its basis is def2-SVP on H to F, and def2-TZVP on heavier atoms without the main groups' f functions, with diffuse functions on N, chalcogens and halogens. Every structure, vibration and energy here is from DFT or beyond. ", "energies": "Final energies are single points by PySCF, in the def2-TZVPD basis with density fitting, in SMD's continuum of water at 25 °C, with SMD18's radii for Br and I and at least 2 Å for each metal. Elements past Kr have def2's scalar-relativistic core potentials, and there is no other relativity, no spin–orbit coupling and no counterpoise correction. The second continuum is C-PCM, with 1.2 times the van der Waals radii (1.32 Å for H, and at least 2.4 Å for metals) and no surface tensions. The values in a vacuum are on the same structures. There most ions with two or more negative charges don't bind their last electrons, which only the basis holds in. CCSD(T) is a composite estimate of its basis limit in a vacuum, with ωB97M-V's solvation energy added: Hartree–Fock in quadruple zeta, MP2's correlation extrapolated from triple and quadruple zeta (both by PySCF), and Psi4's DLPNO-CCSD(T) less its local MP2 in triple zeta, with its normal cut-offs, but for a tight one on pairs and looser ones on triples. The bases are jun-cc-pV(n+d)Z for H, B to F and Al to Cl, cc-pwCVnZ for the d block, and aug-cc-pwCVnZ less its highest diffuse shell for the heavier p block, with core potentials from Cu on. The d block's outer cores and the heavier p block's d shells are correlated, and other cores are frozen. On 14 small reactions of ours, the local approximation was 0.014 eV (0.6% of their mean size) from canonical CCSD(T) on average, and at most 0.04 eV (3%), and bound every complex a little too weakly.", "charges_and_bond_orders": "Charges, Wiberg's bond orders (both in intrinsic atomic orbitals) and frontier levels are ωB97M-V's in SMD. Atoms are numbered by their lines in that point's own structure, and angles are in degrees.", "free_energies": "A free energy adds to each method's energy the zero-point and thermal terms of a rigid rotor and harmonic oscillator, with Grimme's free-rotor entropy for soft modes, at 1 mol/L. Each state is the lowest arrangement that was found for it, with no symmetry number or entropy of conformers, so values are for one bond. Changes of conformer and of hydrogen bonds, the moves of protons away from an intermediate's centre or within the reactants' and products' complexes, and a metal's uptake of water are all taken to be fast.", "barriers_and_rates": "The barrier is the largest rise in free energy along the path, from the separate reactants, their complex, or any intermediate that is reached before that rise's top. B3LYP-D4, with estimated thermal terms, judges which minima off the path are so reached. But where such a minimum seemed deep enough to raise the barrier, and its way in lay within about 30 kJ/mol of that top, ωB97M-V at 25 °C settles it for all methods. Every method's barrier is along the path that is lowest by ωB97M-V, which needn't be its own lowest. Rates are Eyring's, with no tunnelling or recrossing. The continuum is that of pure water at 25 °C at every temperature, which is a rough stand-in for a hot or concentrated bath, and its own entropy is counted in the energy. Bringing molecules together costs a gas's entropy here, so a barrier from the separate reactants probably grows too fast with temperature, by roughly 15 kJ/mol in 100 K, and these rates give no reliable activation energy."}, "known_errors": "These calculations missed their check against measurements, in every method. On 31 measured rates of molecules in water, ωB97M-V's barriers are 13 kJ/mol (17%) off on average, which is over a hundredfold in rate. It orders 49 of 53 clearly different pairs of molecules' rates rightly, but its differences are about as far off as the measured ones are large. Against 19 etch rates of Si, Ge and their compounds, each taken as one site's barrier, it's 27 kJ/mol (30%) off, and orders only 16 of 21 clear pairs rightly, so it doesn't predict selectivities. Its 22 activation energies are 30 kJ/mol (51%) too low on average. No molecule tested an oxidation, fluoride's attack on Si, or any bond of Si or Ge but Si–O, and nothing tested HfO₂, ZrO₂, a low-k film or any III–V compound but AlN. For bonds of Ge, ωB97M-V rightly makes SiGe slower than Si in TMAH, but with a barrier 40 kJ/mol (46%) too high. That of Ge in H₂O₂ is 57 (83%) too high, which wrongly makes it slower than Si there, though it really etches far faster. Water's own path also runs in such a bath, so a barrier above water's doesn't mean that this etchant slows the step. In our own tests, three new searches in place of the one, with an earlier and less thorough way of following them up, moved 102 barriers by 4 kJ/mol (6%) on average, 13 of them by over 10, and by at most 26. Converging and vibrating the structures again in a triple-zeta basis on every atom moved 21 smaller cases' barriers by 1.2 kJ/mol (1.4%) on average, and by at most 4. The forces leave out the grid's response. Adding it, on a finer grid, moved 34 structures' free energies by 0.3 kJ/mol on average (0.4% of a typical barrier), and by at most 3.", "separate_reactants": {"about": "The zero of every level is the cluster alone at 1 mol/L, and the etchant together with its waters at 1 mol/L, each in the continuum.", "cluster": {"centre": "Ge2", "centre's_charge": 1.45, "centre's_neighbours": [{"atoms": "Ge2–Ge5", "group": "GeH₃, which leaves", "length_ang": 2.448, "bond_order": 0.9, "charge": 0.33}, {"atoms": "Ge2–O1", "group": "OH", "length_ang": 1.783, "bond_order": 0.8, "charge": -0.87, "hydrogen_bonds_accepted": 0, "angle_from_the_leaving_atom": 124}, {"atoms": "Ge2–F3", "group": "F", "length_ang": 1.78, "bond_order": 0.62, "charge": -0.59, "hydrogen_bonds_accepted": 0, "angle_from_the_leaving_atom": 114}, {"atoms": "Ge2–F4", "group": "F", "length_ang": 1.786, "bond_order": 0.61, "charge": -0.59, "hydrogen_bonds_accepted": 0, "angle_from_the_leaving_atom": 114}], "highest_filled_eV": -10.758, "lowest_empty_eV": 0.664}, "etchant_with_its_waters": {"molecules": "OH⁻ + 3 H₂O", "highest_filled_eV": -9.85}}, "mechanism": "associative: the centre takes a new group, and the bond breaks afterwards", "lowest_path_found": [{"point": "the reactants' complex", "molecules": "Ge₂H₃OF₂⁻ + 4 H₂O", "free_energy_at_25_C_kJ_per_mol": {"ωB97M-V": -4.5, "PBE0-D3(BJ)": -5.1, "r²SCAN-D4": -10.5, "LC-ωPBE-D3(BJ)": -0.4, "ωB97M-V in C-PCM": -14.4}, "energy_without_thermal_terms_by_ωB97M-V_kJ_per_mol": -78.4, "centre": "Ge2", "centre's_charge": 1.39, "centre's_neighbours": [{"atoms": "Ge2–Ge5", "group": "GeH₃, which leaves", "length_ang": 2.442, "bond_order": 0.9, "charge": 0.26}, {"atoms": "Ge2–O1", "group": "O", "length_ang": 1.714, "bond_order": 1.07, "charge": -1.01, "hydrogen_bonds_accepted": 2, "angle_from_the_leaving_atom": 124}, {"atoms": "Ge2–F3", "group": "F", "length_ang": 1.823, "bond_order": 0.54, "charge": -0.6, "hydrogen_bonds_accepted": 1, "angle_from_the_leaving_atom": 108}, {"atoms": "Ge2–F4", "group": "F", "length_ang": 1.809, "bond_order": 0.57, "charge": -0.61, "hydrogen_bonds_accepted": 0, "angle_from_the_leaving_atom": 109}]}, {"point": "saddle 1", "what": "Between the two ends of its descents, Ge2–O9 forms, H10 moves from O7 to O1 and H20 moves from O9 to O7.", "unstable_mode_per_cm": "78i", "that_mode_mostly_changes": ["Ge2–O9"], "free_energy_at_25_C_kJ_per_mol": {"ωB97M-V": 20.8, "PBE0-D3(BJ)": 21.7, "r²SCAN-D4": 11.2, "LC-ωPBE-D3(BJ)": 27.7, "ωB97M-V in C-PCM": 1.5}, "energy_without_thermal_terms_by_ωB97M-V_kJ_per_mol": -54.9, "centre": "Ge2", "centre's_charge": 1.4, "centre's_neighbours": [{"atoms": "Ge2–Ge5", "group": "GeH₃, which leaves", "length_ang": 2.433, "bond_order": 0.91, "charge": 0.3}, {"atoms": "Ge2–O1", "group": "OH", "length_ang": 1.77, "bond_order": 0.84, "charge": -0.91, "hydrogen_bonds_accepted": 0, "angle_from_the_leaving_atom": 130}, {"atoms": "Ge2–F3", "group": "F", "length_ang": 1.835, "bond_order": 0.53, "charge": -0.64, "hydrogen_bonds_accepted": 0, "angle_from_the_leaving_atom": 102}, {"atoms": "Ge2–F4", "group": "F", "length_ang": 1.81, "bond_order": 0.56, "charge": -0.58, "hydrogen_bonds_accepted": 1, "angle_from_the_leaving_atom": 117}, {"atoms": "Ge2–O9", "group": "OH₂", "length_ang": 2.388, "bond_order": 0.22, "charge": -0.79, "hydrogen_bonds_accepted": 0, "angle_from_the_leaving_atom": 81}], "other_changing_bonds": [{"atoms": "O1–H10", "length_ang": 1.025, "bond_order": 0.66}, {"atoms": "O7–H10", "length_ang": 1.555, "bond_order": 0.19}, {"atoms": "O7–H20", "length_ang": 1.542, "bond_order": 0.2}, {"atoms": "O9–H20", "length_ang": 1.027, "bond_order": 0.66}]}, {"point": "intermediate 1", "what": "an adduct", "molecules": "Ge₂H₅O₂F₂⁻ + 3 H₂O", "free_energy_at_25_C_kJ_per_mol": {"ωB97M-V": -47.3, "PBE0-D3(BJ)": -39.9, "r²SCAN-D4": -48.9, "LC-ωPBE-D3(BJ)": -41.3, "ωB97M-V in C-PCM": -65.0}, "energy_without_thermal_terms_by_ωB97M-V_kJ_per_mol": -127.3, "centre": "Ge2", "centre's_charge": 1.4, "centre's_neighbours": [{"atoms": "Ge2–Ge5", "group": "GeH₃, which leaves", "length_ang": 2.433, "bond_order": 0.9, "charge": 0.25}, {"atoms": "Ge2–O1", "group": "OH", "length_ang": 1.827, "bond_order": 0.7, "charge": -0.85, "hydrogen_bonds_accepted": 1, "angle_from_the_leaving_atom": 123}, {"atoms": "Ge2–F3", "group": "F", "length_ang": 1.954, "bond_order": 0.39, "charge": -0.64, "hydrogen_bonds_accepted": 1, "angle_from_the_leaving_atom": 90}, {"atoms": "Ge2–F4", "group": "F", "length_ang": 1.892, "bond_order": 0.46, "charge": -0.67, "hydrogen_bonds_accepted": 0, "angle_from_the_leaving_atom": 97}, {"atoms": "Ge2–O8", "group": "OH", "length_ang": 1.825, "bond_order": 0.7, "charge": -0.85, "hydrogen_bonds_accepted": 1, "angle_from_the_leaving_atom": 123}]}, {"point": "saddle 2", "what": "Between the two ends of its descents, Ge2–Ge5 breaks.", "unstable_mode_per_cm": "75i", "that_mode_mostly_changes": ["Ge2–Ge5"], "free_energy_at_25_C_kJ_per_mol": {"ωB97M-V": 80.4, "PBE0-D3(BJ)": 80.8, "r²SCAN-D4": 73.0, "LC-ωPBE-D3(BJ)": 97.8, "ωB97M-V in C-PCM": 58.3}, "energy_without_thermal_terms_by_ωB97M-V_kJ_per_mol": 10.3, "centre": "Ge2", "centre's_charge": 1.86, "centre's_neighbours": [{"atoms": "Ge2–Ge5", "group": "GeH₃, which leaves", "length_ang": 3.556, "bond_order": 0.09, "charge": -0.37}, {"atoms": "Ge2–O1", "group": "OH", "length_ang": 1.748, "bond_order": 0.83, "charge": -0.85, "hydrogen_bonds_accepted": 1, "angle_from_the_leaving_atom": 84}, {"atoms": "Ge2–F3", "group": "F", "length_ang": 1.759, "bond_order": 0.63, "charge": -0.57, "hydrogen_bonds_accepted": 0, "angle_from_the_leaving_atom": 170}, {"atoms": "Ge2–F4", "group": "F", "length_ang": 1.758, "bond_order": 0.63, "charge": -0.57, "hydrogen_bonds_accepted": 0, "angle_from_the_leaving_atom": 82}, {"atoms": "Ge2–O6", "group": "OH", "length_ang": 1.756, "bond_order": 0.83, "charge": -0.86, "hydrogen_bonds_accepted": 0, "angle_from_the_leaving_atom": 68}]}, {"point": "intermediate 2", "what": "an intermediate with the bond broken and a new group on the centre", "molecules": "GeH₂O₂F₂ + GeH₃⁻ + 3 H₂O", "free_energy_at_25_C_kJ_per_mol": {"ωB97M-V": 74.1, "PBE0-D3(BJ)": 70.3, "r²SCAN-D4": 63.6, "LC-ωPBE-D3(BJ)": 88.4, "ωB97M-V in C-PCM": 49.4}, "energy_without_thermal_terms_by_ωB97M-V_kJ_per_mol": 10.8, "centre": "Ge2", "centre's_charge": 1.89, "centre's_neighbours": [{"atoms": "Ge2–Ge5", "group": "GeH₃, which leaves", "length_ang": 4.186, "bond_order": 0, "charge": -0.34}, {"atoms": "Ge2–O1", "group": "OH", "length_ang": 1.737, "bond_order": 0.87, "charge": -0.88, "hydrogen_bonds_accepted": 0, "angle_from_the_leaving_atom": 81}, {"atoms": "Ge2–F3", "group": "F", "length_ang": 1.756, "bond_order": 0.63, "charge": -0.57, "hydrogen_bonds_accepted": 0, "angle_from_the_leaving_atom": 146}, {"atoms": "Ge2–F4", "group": "F", "length_ang": 1.756, "bond_order": 0.63, "charge": -0.57, "hydrogen_bonds_accepted": 0, "angle_from_the_leaving_atom": 107}, {"atoms": "Ge2–O8", "group": "OH", "length_ang": 1.747, "bond_order": 0.83, "charge": -0.84, "hydrogen_bonds_accepted": 1, "angle_from_the_leaving_atom": 46}], "imaginary_modes_counted_as_real_per_cm": ["4i"]}, {"point": "saddle 3", "what": "Between the two ends of its descents, H18 moves from O8 to Ge5.", "unstable_mode_per_cm": "1158i", "that_mode_mostly_changes": ["O8–H18", "Ge5–H18"], "free_energy_at_25_C_kJ_per_mol": {"ωB97M-V": 81.2, "PBE0-D3(BJ)": 73.8, "r²SCAN-D4": 61.4, "LC-ωPBE-D3(BJ)": 89.7, "ωB97M-V in C-PCM": 56.7}, "energy_without_thermal_terms_by_ωB97M-V_kJ_per_mol": 24.5, "centre": "Ge2", "centre's_charge": 1.85, "centre's_neighbours": [{"atoms": "Ge2–Ge5", "group": "GeH₃, which leaves", "length_ang": 4.181, "bond_order": 0, "charge": -0.13}, {"atoms": "Ge2–O1", "group": "OH", "length_ang": 1.749, "bond_order": 0.84, "charge": -0.89, "hydrogen_bonds_accepted": 0, "angle_from_the_leaving_atom": 81}, {"atoms": "Ge2–F3", "group": "F", "length_ang": 1.769, "bond_order": 0.61, "charge": -0.58, "hydrogen_bonds_accepted": 0, "angle_from_the_leaving_atom": 136}, {"atoms": "Ge2–F4", "group": "F", "length_ang": 1.763, "bond_order": 0.62, "charge": -0.58, "hydrogen_bonds_accepted": 0, "angle_from_the_leaving_atom": 120}, {"atoms": "Ge2–O8", "group": "OH", "length_ang": 1.726, "bond_order": 0.93, "charge": -0.91, "hydrogen_bonds_accepted": 1, "angle_from_the_leaving_atom": 41}], "other_changing_bonds": [{"atoms": "Ge5–H18", "length_ang": 1.866, "bond_order": 0.53}, {"atoms": "O8–H18", "length_ang": 1.222, "bond_order": 0.4}]}, {"point": "the products' complex", "molecules": "GeH₃O₃F₂⁻ + GeH₄ + 2 H₂O", "free_energy_at_25_C_kJ_per_mol": {"ωB97M-V": -63.0, "PBE0-D3(BJ)": -43.3, "r²SCAN-D4": -62.4, "LC-ωPBE-D3(BJ)": -58.4, "ωB97M-V in C-PCM": -75.7}, "energy_without_thermal_terms_by_ωB97M-V_kJ_per_mol": -131.0, "centre": "Ge2", "centre's_charge": 1.79, "centre's_neighbours": [{"atoms": "Ge2–Ge5", "group": "GeH₄, which leaves", "length_ang": 4.426, "bond_order": 0, "charge": 0.39}, {"atoms": "Ge2–O1", "group": "OH", "length_ang": 1.801, "bond_order": 0.72, "charge": -0.89, "hydrogen_bonds_accepted": 0}, {"atoms": "Ge2–F3", "group": "F", "length_ang": 1.913, "bond_order": 0.42, "charge": -0.62, "hydrogen_bonds_accepted": 1}, {"atoms": "Ge2–F4", "group": "F", "length_ang": 1.839, "bond_order": 0.5, "charge": -0.66, "hydrogen_bonds_accepted": 0}, {"atoms": "Ge2–O7", "group": "OH", "length_ang": 1.785, "bond_order": 0.76, "charge": -0.91, "hydrogen_bonds_accepted": 0}, {"atoms": "Ge2–O9", "group": "OH", "length_ang": 1.803, "bond_order": 0.72, "charge": -0.89, "hydrogen_bonds_accepted": 0}]}], "barrier": {"at_25_C_kJ_per_mol": {"ωB97M-V": 128.5, "PBE0-D3(BJ)": 120.6, "r²SCAN-D4": 121.9, "LC-ωPBE-D3(BJ)": 139.0, "ωB97M-V in C-PCM": 123.3}, "range_over_the_methods_kJ_per_mol": 18.4, "that_range_as_percent_of_ωB97M-V's_barrier": 14, "by_ωB97M-V_it_runs": "from intermediate 1 to saddle 3", "its_parts_by_ωB97M-V_kJ_per_mol": {"energy_in_a_vacuum": 104.4, "the_continuum": 47.5, "zero_point_energy": -21.4, "thermal_enthalpy": -0.4, "minus_T_times_entropy": -1.5}, "the_same_rise_by_the_structures'_B3LYP-D4_kJ_per_mol": 133.5}, "rates": [{"celsius": 25, "barrier_by_ωB97M-V_kJ_per_mol": 128.5, "log10_of_the_rate_per_second_with_1_mol_per_L_of_etchant": {"ωB97M-V": -9.7, "PBE0-D3(BJ)": -8.3, "r²SCAN-D4": -8.6, "LC-ωPBE-D3(BJ)": -11.6, "ωB97M-V in C-PCM": -8.8}, "log10_of_the_dilute_rate_constant_from_the_separate_reactants_by_ωB97M-V_L_per_mol_s": -1.4}, {"celsius": 80, "barrier_by_ωB97M-V_kJ_per_mol": 128.4, "log10_of_the_rate_per_second_with_1_mol_per_L_of_etchant": {"ωB97M-V": -6.1, "PBE0-D3(BJ)": -5.0, "r²SCAN-D4": -5.2, "LC-ωPBE-D3(BJ)": -7.7, "ωB97M-V in C-PCM": -5.4}}], "net_reaction": {"about": "That bond's reaction with the neutral reagent, between separate molecules in the continuum with no explicit water, each at 1 mol/L but for water, which is pure. Against eight measured equilibria, ωB97M-V's net reactions are 28 kJ/mol (109%) too favourable for the four in which HF replaces a borate's OH, and 6 (47%) off on average for the rest.", "smiles": "O + [OH][Ge]([F])([F])[GeH3] >> [GeH4] + [OH][Ge]([OH])([F])[F]", "free_energy_at_25_C_kJ_per_mol": {"ωB97M-V": 14.6, "PBE0-D3(BJ)": 22.1, "r²SCAN-D4": 10.8, "LC-ωPBE-D3(BJ)": 13.5, "CCSD(T)": 15.1, "ωB97M-V in C-PCM": 3.1}, "energy_without_thermal_terms_by_ωB97M-V_kJ_per_mol": 30.4}, "other_saddles_or_held_points": {"about": "These are the structures' own B3LYP-D4 energies, with no thermal terms, above the reactants' complex. None is on the paths above.", "list": [{"between": ["intermediate 1", "an adduct"], "is_a_saddle": true, "energy_kJ_per_mol": 27.9, "changing_bonds_ang": ["Ge–O 3.01"]}, {"between": ["the products' complex", "an intermediate with the bond broken and a new group on the centre"], "is_a_saddle": true, "energy_kJ_per_mol": 105.3, "changing_bonds_ang": ["Ge–H 1.90", "O–H 1.20"]}, {"between": ["an intermediate with the bond broken and a new group on the centre", "an adduct"], "is_a_saddle": true, "energy_kJ_per_mol": 124.1, "changing_bonds_ang": ["Ge–Ge 3.44"]}, {"between": ["the products' complex", "intermediate 1"], "is_a_saddle": true, "energy_kJ_per_mol": 127.6, "changing_bonds_ang": ["Ge–Ge 3.39", "Ge–O 1.95", "Ge–H 2.33"]}]}, "starts_in_the_search": 7931, "series": ["Ge–GeH₃, with OH or F on the centre, in which what changes is the number of F groups on the centre", "Ge(OH)F₂–GeH₃ with each etchant"], "structures_ang": {"the separate cluster": ["O 1.326 1.806 -0.366", "Ge -0.164 0.902 0.010", "F -1.287 1.692 -1.122", "F -0.738 1.671 1.516", "Ge -0.301 -1.542 0.032", "H 2.131 1.296 -0.172", "H 0.726 -1.995 1.072", "H -1.746 -1.860 0.423", "H 0.052 -1.972 -1.394"], "the reactants' complex": ["O -1.712 -0.131 0.049", "Ge -0.891 0.060 -1.444", "F -0.249 1.765 -1.524", "F -2.143 0.272 -2.732", "Ge 0.862 -1.432 -2.257", "O 2.036 -0.461 1.276", "O 1.103 2.191 0.949", "O -0.395 -1.839 1.603", "O -1.363 1.596 2.015", "H -0.927 -1.236 1.000", "H 0.546 -1.765 -3.722", "H 0.835 -2.690 -1.380", "H 2.195 -0.686 -2.131", "H 1.737 0.468 1.157", "H 0.242 2.068 1.419", "H 0.835 2.197 0.012", "H 1.205 -0.973 1.400", "H -0.357 -2.686 1.135", "H -2.011 2.310 1.926", "H -1.548 0.971 1.248"], "saddle 1": ["O -0.254 0.763 1.917", "Ge -1.043 1.326 0.436", "F -2.491 2.044 1.305", "F -2.038 -0.033 -0.227", "Ge -0.431 3.116 -1.094", "O 0.864 -3.200 0.473", "O 1.643 -0.883 1.353", "O -0.694 -2.166 -1.547", "O 0.709 0.218 -0.750", "H 0.542 0.136 1.761", "H -0.636 2.573 -2.514", "H 1.042 3.447 -0.829", "H -1.337 4.326 -0.820", "H 0.375 -3.634 1.188", "H 2.558 -0.707 1.615", "H 1.215 -2.333 0.873", "H -1.369 -1.629 -1.097", "H -0.190 -2.599 -0.812", "H 0.321 -0.528 -1.252", "H 1.214 -0.238 0.020"], "intermediate 1": ["O -0.143 0.569 -1.512", "Ge 0.569 -0.852 -0.611", "F 1.258 0.452 0.672", "F -0.305 -2.031 -1.805", "Ge 2.827 -1.666 -1.011", "O -3.130 -0.473 0.493", "O -1.987 2.054 -0.058", "O -0.511 -1.490 0.714", "O -0.261 2.072 2.151", "H -0.603 0.233 -2.298", "H 3.391 -2.207 0.315", "H 2.822 -2.781 -2.071", "H 3.691 -0.488 -1.491", "H -2.869 0.458 0.316", "H -1.477 2.185 0.772", "H -1.342 1.583 -0.636", "H -0.250 -1.089 1.558", "H -2.261 -0.926 0.565", "H 0.357 1.498 1.637", "H 0.225 2.897 2.298"], "saddle 2": ["O -1.006 -0.403 1.487", "Ge 0.287 -1.470 1.983", "F -0.399 -2.389 3.316", "F 1.559 -0.576 2.804", "Ge 1.952 -0.175 -0.880", "O 0.888 -2.744 0.934", "O -1.963 -0.845 -1.129", "O -1.839 1.886 -1.535", "O -0.361 2.034 0.772", "H -0.711 0.542 1.257", "H 3.383 -0.192 -1.584", "H 1.139 0.314 -2.160", "H 2.124 1.288 -0.250", "H 1.314 -2.239 0.183", "H -1.658 -0.795 -0.197", "H -1.209 -1.233 -1.602", "H -1.282 2.068 -2.308", "H -1.907 0.900 -1.498", "H 0.566 1.946 0.480", "H -0.876 2.083 -0.074"], "intermediate 2": ["O -2.181 0.820 0.922", "Ge -2.242 -0.650 -0.002", "F -2.981 -0.354 -1.568", "F -3.461 -1.654 0.765", "Ge 1.345 -1.284 2.059", "O 0.149 1.994 0.858", "O 0.728 -0.655 -2.475", "O -0.798 -1.578 -0.329", "O 0.892 1.978 -1.756", "H 0.758 1.390 1.325", "H 1.815 0.236 2.260", "H 2.816 -1.893 2.091", "H 1.024 -1.537 3.598", "H 0.165 -1.032 -1.761", "H -1.273 1.274 0.886", "H 0.230 -0.804 -3.292", "H 0.861 1.036 -2.063", "H -0.117 -1.537 0.452", "H 0.460 1.994 -0.085", "H 1.811 2.257 -1.886"], "saddle 3": ["O -2.251 0.950 0.688", "Ge -2.164 -0.509 -0.272", "F -2.454 -0.088 -1.966", "F -3.671 -1.344 0.107", "Ge 1.201 -1.114 2.135", "O 0.100 2.167 0.686", "O 1.063 -1.024 -2.110", "O -0.802 -1.563 -0.171", "O 0.835 1.697 -1.897", "H 0.685 1.615 1.234", "H 2.615 -1.806 2.049", "H 0.821 -1.455 3.626", "H 1.670 0.386 2.331", "H 0.404 -1.288 -1.421", "H -1.365 1.428 0.718", "H 1.917 -1.332 -1.770", "H 0.106 1.942 -2.488", "H -0.047 -1.388 0.774", "H 0.402 2.009 -0.247", "H 0.934 0.717 -2.007"], "the products' complex": ["O -1.709 2.055 -0.662", "Ge 0.012 2.100 -0.133", "F -0.315 0.551 0.941", "F 0.253 3.635 -1.116", "Ge -1.770 -1.824 -1.138", "O 2.091 -1.338 -0.545", "O 1.271 1.273 -1.090", "O 1.217 -1.308 2.077", "O 0.477 3.003 1.357", "H 1.844 -0.895 2.689", "H -2.799 -0.917 -0.441", "H -0.913 -2.541 -0.083", "H -2.517 -2.874 -1.983", "H 1.865 -1.446 0.409", "H 1.455 0.343 -0.817", "H 0.422 2.411 2.123", "H -0.872 -0.980 -2.055", "H 0.636 -0.574 1.771", "H -2.138 1.266 -0.295", "H 1.487 -1.940 -1.007"]}, "run_times": ["search by a learned potential (OrbMol-v2) plus a model of solvation, 2 runs (11 to 20 atoms): 298 to 841 s each on 16 vCPUs (AMD EPYC).", "convergence of saddles, with the descents to their ends, by B3LYP-D4 in C-PCM water, in PySCF, 7 runs (20 atoms): 592 to 852 s each on 8 vCPUs (AMD EPYC, Intel Xeon).", "relaxation of the lowest candidates by B3LYP-D4 in C-PCM water, in PySCF, 4 runs (20 atoms): 324 to 523 s each on 8 vCPUs (AMD EPYC, Intel Xeon).", "vibrations by B3LYP-D4 in C-PCM water, in PySCF, 7 runs (20 atoms): 449 to 552 s each on 16 vCPUs (AMD EPYC, Intel Xeon).", "def2-TZVPD single points in PySCF, in four functionals in SMD water, and in ωB97M-V also in C-PCM and a vacuum, 14 runs (3 to 20 atoms): 18 to 672 s each on 4 vCPUs (AMD EPYC, Intel Xeon).", "search by a learned potential (OrbMol-v2) plus a model of solvation, 4 runs (3 to 9 atoms): 10 to 168 s each on 4 vCPUs (AMD EPYC).", "relaxation of the lowest candidates by B3LYP-D4 in C-PCM water, in PySCF, 5 runs (3 to 11 atoms): 17 to 259 s each on 4 vCPUs (AMD EPYC).", "vibrations by B3LYP-D4 in C-PCM water, in PySCF, 5 runs (3 to 11 atoms): 7 to 174 s each on 4 vCPUs (AMD EPYC)."]}